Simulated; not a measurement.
{"formula": "Y4PS3", "space_group": "Pm-3m", "property": "relaxed structure and formation energy", "method": {"name": "r²SCAN", "program": "dft", "known_error": "On compounds other than oxides and halides in our tests, it missed measured formation enthalpies by 0.06 eV per atom and volumes by 1.6% on average. Its competing phases and elements may have used any of our builds. Put on one zero, their energies agreed within 0.13 meV per atom in nine of ten, but about one magnetic run in fifty ended in another state."}, "notes": ["A learned potential took the relaxation's first steps, and DFT finished it. No distortion of lower symmetry was looked for, except any that an order of spins or orbitals brings, so the crystal may be unstable against one.", "The hull is built from a list of measured and predicted phases of these elements, in the same method. Most of those were relaxed by a learned potential and then loosely by DFT, which in a few left the potential's cell as it was.", "In our tests the cohesive energies of 22 transition metals missed by 0.4 eV per atom on average, and a compound carries its elements' errors in proportion.", "The states at the Fermi level are averaged over about 0.1 eV.", "A label such as Y1 counts that element's sites, in the structure's order.", "The formation energy is relative to hcp Y (ferromagnetic in r²SCAN, unlike the real metal; the moments lower that metal by about 40 meV per Y atom), black P (measured enthalpies usually start from red P or else from white P, which lies higher) and orthorhombic S₈."], "values": {"formation_energy_eV_per_atom": -2.213, "energy_above_hull_meV_per_atom": 1, "cohesive_energy_eV_per_atom": 5.8, "band_gap_eV": 0.0, "states_at_fermi_level_per_eV_per_atom": 0.38, "unenhanced_sommerfeld_coefficient_mJ_per_K2_per_mol_of_atoms": 0.9, "density_g_per_cm3": 4.66, "volume_Å3_per_atom": 21.52, "magnetic_order": "none", "dimensions_of_bonding": 3, "is_polar": false, "nearest_neighbours_Å": {"Y–P": 2.78, "Y–S": 2.78}, "neighbours": {"Y1": "6 S at 2.78 Å [YS₆ octahedron]", "Y2": "2 P at 2.78 Å and 4 S at 2.78 Å [YP₂S₄ octahedron]", "P": "6 Y at 2.78 Å", "S": "6 Y at 2.78 Å"}, "shortest_distances_of_other_pairs_Å": {"Y–Y": 3.93}, "lowest_mixture_of_other_formulas": [{"formula": "Y3PS2", "space_group": "Immm", "share_of_atoms": 0.5, "formation_energy_eV_per_atom": -2.194, "structure_is_from": "Alexandria"}, {"formula": "Y6PS5", "space_group": "C2/m", "share_of_atoms": 0.5, "formation_energy_eV_per_atom": -2.235, "structure_is_from": "Alexandria"}], "energy_above_that_mixture_meV_per_atom": 1}, "structure": {"cell": {"a": 5.563}, "sites": [["Y", "1a", 0, 0, 0], ["Y", "3c", 0, 0.5, 0.5], ["P", "1b", 0.5, 0.5, 0.5], ["S", "3d", 0.5, 0, 0]], "relaxed_in": "r²SCAN", "before_relaxation": {"source": "a calculated one from the Alexandria database", "space_group": "Pm-3m", "cell": {"a": 5.572}, "sites": [["Y", "1a", 0, 0, 0], ["Y", "3c", 0, 0.5, 0.5], ["P", "1b", 0.5, 0.5, 0.5], ["S", "3d", 0.5, 0, 0]]}}, "notes_on_the_results": {"notes": ["Through its 6 S, Y1 shares edges with 12 Y, and corners with 6 Y (Y–S–Y 180°). Through its 2 P and 4 S, Y2 shares edges with 12 Y, and corners with 6 Y (Y–P/S–Y 180°).", "Another structure of this formula, one from Alexandria in space group I4/mmm, lies 3 meV per atom below the crystal, which counts as a tie, and has nearly the same volume.", "No lower state came from starting with parallel spins."]}, "run_times": {"relaxation_and_ground_state": ["The learned potential PET-MAD, first guess at the structure, which DFT may not use (8 atoms): 10 s on 4 vCPUs (AMD EPYC).", "r²SCAN single point, 5 runs (8 atoms): from 5 s (256 k-points, light settings) to 8 s (256 k-points, spin-polarised, light settings) on 4 vCPUs (AMD EPYC), summing to 33 s.", "r²SCAN relaxation (8 atoms, 256 k-points, 2 steps): 7 s on 4 vCPUs (AMD EPYC).", "r²SCAN single point with band energies (8 atoms, 256 k-points, bands at 68 k-points): 10 s on 4 vCPUs (AMD EPYC).", "Together these used 4.0 vCPU-minutes."]}}